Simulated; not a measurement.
{"formula": "Ti6Pd5Al", "space_group": "Immm", "property": "relaxed structure and formation energy", "method": {"name": "r²SCAN", "program": "dft", "known_error": "On alloys and other crystals with few anions or none in our tests, it missed measured formation enthalpies by 0.05 eV per atom and volumes by 1.5% on average. Its competing phases and elements may have used any of our builds. Put on one zero, their energies agreed within 0.13 meV per atom in nine of ten, but about one magnetic run in fifty ended in another state."}, "notes": ["A learned potential took the relaxation's first steps, and DFT finished it. No distortion of lower symmetry was looked for, except any that an order of spins or orbitals brings, so the crystal may be unstable against one.", "The hull is built from a list of measured and predicted phases of these elements, in the same method. Most of those were relaxed by a learned potential and then loosely by DFT, which in a few left the potential's cell as it was.", "In our tests the cohesive energies of 22 transition metals missed by 0.4 eV per atom on average, and a compound carries its elements' errors in proportion.", "The states at the Fermi level are averaged over about 0.1 eV.", "A label such as Ti1 counts that element's sites, in the structure's order.", "The formation energy is relative to ω-Ti (lower in r²SCAN than its usual form), fcc Pd (ferromagnetic in r²SCAN, unlike the real metal; the moments lower that metal by about 10 meV per Pd atom) and fcc Al.", "Our list of phases has no other structure of this formula, so none was compared.", "r²SCAN can give a metal moments that are too large, or that the real one lacks, and can choose the wrong order."], "values": {"formation_energy_eV_per_atom": -0.534, "energy_above_hull_meV_per_atom": 42, "cohesive_energy_eV_per_atom": 4.88, "band_gap_eV": 0.0, "states_at_fermi_level_per_eV_per_atom": 0.78, "unenhanced_sommerfeld_coefficient_mJ_per_K2_per_mol_of_atoms": 1.84, "density_g_per_cm3": 7.54, "volume_Å3_per_atom": 15.53, "magnetic_order": "antiferromagnetic", "kind_of_order_is_decided_in_this_method": true, "net_moment_μB_per_formula_unit": 0.0, "dimensions_of_bonding": 3, "is_polar": false, "nearest_neighbours_Å": {"Pd–Al": 2.72, "Ti–Pd": 2.75, "Ti–Ti": 2.77}, "neighbours": {"Ti1": "6 Pd (2 at 2.75 and 4 at 2.79 Å), 4 Ti at 2.81 Å and 2 Al at 2.86 Å [cuboctahedron]", "Ti2": "4 Ti (2 at 2.77 and 2 at 2.81 Å), 7 Pd at 2.77 to 2.84 Å and 1 Al at 2.85 Å [cuboctahedron]", "Pd1": "8 Ti (4 at 2.75 and 4 at 2.78 Å) and 4 Pd at 2.83 Å [cuboctahedron]", "Pd2": "8 Ti (4 at 2.77 and 4 at 2.79 Å) and 4 Pd at 2.83 Å [cuboctahedron]", "Pd3": "2 Al at 2.72 Å, 8 Ti (2 at 2.79, 2 at 2.83 and 4 at 2.84 Å) and 2 Pd at 2.83 Å [cuboctahedron]", "Al": "4 Pd at 2.72 Å and 8 Ti (4 at 2.85 and 4 at 2.86 Å) [cuboctahedron]"}, "shortest_distances_of_other_pairs_Å": {"Al–Al": 3.95}, "lowest_mixture_of_other_formulas": [{"formula": "Ti2Pd", "space_group": "I4/mmm", "share_of_atoms": 0.562, "formation_energy_eV_per_atom": -0.453, "structure_is_from": "the Materials Project"}, {"formula": "Pd2TiAl", "space_group": "Fm-3m", "share_of_atoms": 0.333, "formation_energy_eV_per_atom": -0.774, "structure_is_from": "the Materials Project"}, {"formula": "Ti2Pd3", "space_group": "Cmcm", "share_of_atoms": 0.104, "formation_energy_eV_per_atom": -0.616, "structure_is_from": "the Materials Project"}], "energy_above_that_mixture_meV_per_atom": 42}, "structure": {"cell": {"a": 3.947, "b": 7.967, "c": 11.852}, "sites": [["Ti", "4g", 0, 0.2397, 0], ["Ti", "8l", 0, 0.2561, 0.3318], ["Pd", "2b", 0, 0.5, 0.5], ["Pd", "4i", 0, 0, 0.1714], ["Pd", "4j", 0.5, 0, 0.3423], ["Al", "2c", 0.5, 0.5, 0]], "relaxed_in": "r²SCAN", "before_relaxation": {"source": "a calculated one from the Alexandria database", "space_group": "Immm", "cell": {"a": 3.952, "b": 8.025, "c": 11.821}, "sites": [["Ti", "4g", 0, 0.2399, 0], ["Ti", "8l", 0, 0.254, 0.3311], ["Pd", "2b", 0, 0.5, 0.5], ["Pd", "4i", 0, 0, 0.1711], ["Pd", "4j", 0.5, 0, 0.3428], ["Al", "2c", 0.5, 0.5, 0]]}}, "run_times": {"relaxation_and_ground_state": ["The learned potential PET-MAD, first guess at the structure, which DFT may not use (12 atoms): 9 s on 4 vCPUs (Intel Xeon).", "r²SCAN single point, 9 runs (12 atoms): from 15 s (189 k-points, light settings) to 72 s (189 k-points, spin-polarised, light settings) on 4 vCPUs (Intel Xeon), summing to 6.0 min.", "r²SCAN single point, 21 runs (spin-polarised): from 8 s (12 atoms, 189 k-points, light settings) to 4.5 min (24 atoms, 150 k-points, light settings) on 16 vCPUs, summing to 14 min.", "r²SCAN relaxation, 2 runs (spin-polarised): 19 s (12 atoms, 288 k-points, 8 steps) and 77 s (24 atoms, 270 k-points, 5 steps) on 16 vCPUs (AMD EPYC).", "r²SCAN single point, 2 runs (spin-polarised, light settings): 3.3 min (12 atoms, 189 k-points) and 4.1 min (24 atoms, 144 k-points) on 16 vCPUs.", "r²SCAN single point with band energies (24 atoms, 270 k-points, bands at 126 k-points, spin-polarised): 96 s on 16 vCPUs (AMD EPYC).", "Together these used 7.1 vCPU-hours."]}}